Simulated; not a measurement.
{"formula": "LaScRuSi2", "space_group": "I-4m2", "property": "relaxed structure and formation energy", "method": {"name": "r²SCAN", "program": "our DFT code", "known_error": "On alloys and other crystals with few anions or none in our tests, it missed measured formation enthalpies by 0.05 eV per atom and volumes by 1.5% on average. Its competing phases and elements may have used any of our builds. Put on one zero, their energies agreed within 0.13 meV per atom in nine of ten, but about one magnetic run in fifty ended in another state."}, "notes": ["A learned potential took the relaxation's first steps, and DFT finished it. No distortion of lower symmetry was looked for, except any that an order of spins or orbitals brings, so the crystal may be unstable against one.", "The hull is built from a list of measured and predicted phases of these elements, in the same method. Most of those were relaxed by a learned potential and then loosely by DFT, which in a few left the potential's cell as it was.", "In our tests the cohesive energies of 22 transition metals missed by 0.4 eV per atom on average, and a compound carries its elements' errors in proportion.", "The states at the Fermi level are averaged over about 0.1 eV.", "Our list of phases has no other structure of this formula, so none was compared."], "values": {"formation_energy_eV_per_atom": -0.792, "energy_above_hull_meV_per_atom": 113, "cohesive_energy_eV_per_atom": 5.51, "band_gap_eV": 0.0, "states_at_fermi_level_per_eV_per_atom": 0.53, "unenhanced_sommerfeld_coefficient_mJ_per_K2_per_mol_of_atoms": 1.24, "density_g_per_cm3": 5.81, "volume_Å3_per_atom": 19.5, "magnetic_order": "none", "dimensions_of_bonding": 3, "is_polar": false, "nearest_neighbours_Å": {"Si–Si": 2.46, "Ru–Si": 2.62, "Sc–Si": 2.62, "La–Si": 3.18}, "neighbours": {"La": "8 Si at 3.18 Å, 4 Sc at 3.52 Å and 4 Ru at 3.52 Å", "Sc": "4 Si at 2.62 Å, 4 Ru at 2.93 Å and 4 La at 3.52 Å", "Ru": "4 Si at 2.62 Å, 4 Sc at 2.93 Å and 4 La at 3.52 Å", "Si": "1 Si at 2.46 Å, 2 Sc at 2.62 Å, 2 Ru at 2.62 Å and 4 La at 3.18 Å"}, "lowest_mixture_of_other_formulas": [{"formula": "ScRuSi", "space_group": "P-62m", "share_of_atoms": 0.6, "formation_energy_eV_per_atom": -0.969, "structure_is_from": "the Materials Project"}, {"formula": "LaSi", "space_group": "Cmcm", "share_of_atoms": 0.4, "formation_energy_eV_per_atom": -0.809, "structure_is_from": "the Materials Project"}], "energy_above_that_mixture_meV_per_atom": 113}, "structure": {"cell": {"a": 4.142, "c": 11.365}, "sites": [["La", "2a", 0, 0, 0], ["Sc", "2c", 0, 0.5, 0.25], ["Ru", "2d", 0, 0.5, 0.75], ["Si", "4e", 0, 0, 0.3916]], "relaxed_in": "r²SCAN", "before_relaxation": {"source": "a calculated one from the Alexandria database", "space_group": "I-4m2", "cell": {"a": 4.136, "c": 11.404}, "sites": [["La", "2a", 0, 0, 0], ["Sc", "2c", 0, 0.5, 0.25], ["Ru", "2d", 0, 0.5, 0.75], ["Si", "4e", 0, 0, 0.3927]]}}, "repeats": [{"of": "relaxation and ground state", "report": ["VASP relaxed LaScRuSi₂ again in r²SCAN, from our DFT code's structure but with its own starting spins, with VASP's own PAW files and energies of the elements. Our DFT code's values are in brackets.", "It has space group I-4m2, with a = 4.140 Å (4.142 Å), c = 11.368 Å (11.365 Å).", "Formation energy: −0.791 eV per atom (−0.792).", "Volume: 19.49 Å³ per atom (19.50).", "Gap: 0.00 eV (0.00)."], "run_times": {"this_calculation": ["The learned potential PET-OMat, finite-difference Hessian to precondition DFT's relaxation, 2 runs (5 atoms): 9 to 12 s each on 4 vCPUs (AMD EPYC)."]}}], "notes_on_the_results": {"notes": ["The formation energy is relative to double hcp La, hcp Sc (ferromagnetic in r²SCAN, unlike the real metal; the moments lower that metal by about 40 meV per Sc atom), hcp Ru and diamond Si.", "No lower state came from starting with parallel or opposed spins."]}, "run_times": {"relaxation_and_ground_state": ["The learned potential PET-MAD, first guess at the structure, which DFT may not use (5 atoms): 14 s on 4 vCPUs (AMD EPYC).", "Our DFT code, r²SCAN single point, 10 runs: from 6 s (5 atoms, 392 k-points, light settings) to 27 s (10 atoms, 200 k-points, spin-polarised, light settings) on 4 vCPUs, summing to 2.0 min.", "Our DFT code, r²SCAN single point (10 atoms, 288 k-points, spin-polarised, light settings): 18 s on 16 vCPUs (AMD EPYC).", "Our DFT code, r²SCAN relaxation (5 atoms, 400 k-points, 5 steps): 12 s on 4 vCPUs (Intel Xeon).", "Our DFT code, r²SCAN single point with band energies (5 atoms, 512 k-points, bands at 187 k-points): 15 s on 4 vCPUs (AMD EPYC).", "Together these used 15 vCPU-minutes."]}}